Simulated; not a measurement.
{"formula": "Bi2O2(SeO3)", "space_group": "Aem2", "property": "point defect", "of": {"defect": "interstitial Li"}, "method": {"name": "HSE06 supercell at one k-point, with the atoms held where r²SCAN+rVV10 left them after a search in PBEsol, and corrected for its size", "program": "VASP 6.6.1, with our DFT code for the band gap and the permittivities, and pydefect 0.10.1 for the correction", "known_error": "This sort of defect wasn't checked systematically, but donors' levels deeper than 0.1 eV were 0.3 eV from measured ones on average, and anion vacancies' 0.5 eV."}, "notes": ["Only its likeliest places were calculated, so a lower one may have been missed. Only the nearest neighbours are listed, so longer bonds may be left out.", "In such a compound of Bi, HSE06's gap may be too wide as well as too narrow, and the levels' depths err with it.", "The remaining notes are on the crystal's structure and ground state.", "Without spin–orbit coupling, a wide gap in r²SCAN+rVV10 of an oxide of Bi is typically within about 10% of the measured edge of absorption.", "With spin–orbit coupling a gap in r²SCAN+rVV10 is usually too narrow, so it needn't be nearer the real one than the gap without."], "caution": "Some of these results are doubtful; see the notes after them.", "values": {"host_band_gap_eV": 4.06, "stable_charges": null, "transition_levels": null}, "structure": {"cell": {"a": 11.324, "b": 16.244, "c": 5.475}, "sites": [["Bi", "4c", 0.1193, 0.25, 0], ["Bi", "4c", 0.379, 0.25, 0.4682], ["Bi", "8d", 0.1113, 0.0851, 0.4653], ["Se", "8d", 0.3599, 0.0852, 0.9533], ["O", "4a", 0, 0, 0.2499], ["O", "4c", 0.2045, 0.25, 0.3635], ["O", "8d", 0.0109, 0.1625, 0.1958], ["O", "8d", 0.2301, 0.0548, 0.0796], ["O", "8d", 0.3029, 0.1565, 0.7525], ["O", "8d", 0.4221, 0.1452, 0.1732]], "relaxed_in": "r²SCAN+rVV10", "starting_structure": "a measured one from the Crystallography Open Database"}, "ground_state": {"method": "r²SCAN+rVV10", "program": "our DFT code", "energy_above_hull_meV_per_atom": 0, "magnetic_order": "none"}, "notes_on_the_results": {"notes": ["Charges from +1 to −1 were calculated, in a supercell of 96 atoms whose images lie 11.3 Å apart. There, at one mean-value k-point, away from Γ, VASP relaxed six defect structures with PBEsol, and then, with r²SCAN+rVV10, the best at each charge that the defect held. A relaxation stops, often at its first step in the second functional, once it is predicted to gain under 4 meV more in the first or 8 meV in the second, and that gain is counted. One that runs out of steps may have up to 50 meV left. The size correction (after Kumagai and Oba) uses a static permittivity taken as 14 to 117 by axis. In our DFT code's perturbation theory with r²SCAN a polar vibration is too near zero in frequency to fix the permittivity, and that vibration is taken as real and very soft.", "VASP then ran HSE06 on three of the defect's structures and on the perfect cell, with the atoms held. Those are the states that were stable in r²SCAN or might become so, and the hybrid hasn't tested any other charge. The valence-band top is the perfect cell's highest level, moved by r²SCAN's step from its k-point to the true top, and the gap of 4.1 eV is HSE06's by our DFT code. These values leave out spin–orbit coupling, which narrows the ground state's gap by 0.34 eV.", "The study in r²SCAN has these doubts. A charge more negative than 0 would be unusual for this defect, and isn't counted. Its last electrons may be trapped on the host's atoms beside it. By this method an electron also traps itself in the perfect crystal, by 0.44 eV, so no more than the rest of its depth binds it to the defect. Whether a charge more negative than 0 is stable isn't known, since that turns on an energy that this method can't give. The hybrid ran only on its structures, so a level beside a charge of −1 isn't settled here either.", "As the Fermi level rises through the gap, the defect's charge seems to go from +1 to −1. (+1/−1) isn't settled: at a charge of 0, the study in r²SCAN, with self-interaction taken out, traps its electron, and the hybrid binds it less than that study does, and by under 0.6 eV if at all, on a structure from that study. Whatever that state's energy, the charges +1 and −1 cross 3.75 eV above the valence-band top and 0.31 eV below the conduction-band bottom, so the donor level is at least that deep. The charge of −1 may not be stable at all, since the state at a charge of 0 may lie lower.", "Counting from the valence-band top, the study from r²SCAN+rVV10's energies, in the same gap, has (+1/0) at 3.18 eV; (0/−1) unsettled at 3.90 eV. That study's energy at a charge of 0 isn't plain r²SCAN's, whose self-interaction tends to spread a carrier. The trapped electron's energy is taken from its orbital, as calculated in the same structure without that carrier. Not all of that study's levels are settled.", "At a charge of +1, it has 5 O at 2.03 to 2.10 Å. At a charge of −1, it has 3 O at 1.88 to 1.93 Å, and one O atom has moved 0.8 Å towards it.", "With self-interaction taken out, the study in r²SCAN traps an electron 0.88 eV from the conduction-band bottom, at a charge of 0. Methods can differ by half an eV or more on such a carrier, even on one structure.", "These further numbers aren't settled. A state at a charge of 0 isn't counted, since a carrier is bound less than in r²SCAN with its self-interaction taken out. If it is counted, then by HSE06's own states, at +1, 0 and −1, the metastable (+1/0) lies 0.22 eV below the conduction-band bottom.", "The remaining notes are on the crystal's structure and ground state.", "The ground state's band edges weren't searched for again with spin–orbit coupling, so its gap with that may be too wide."]}, "run_times": {"this_property": ["Our DFT code, r²SCAN single point, 2 runs (32 atoms): 33 s (24 k-points) and 1.7 min (96 k-points) on 4 vCPUs (Intel Xeon 6975P-C).", "Our DFT code, r²SCAN single point with band energies, 4 runs (32 atoms): from 38 s (24 k-points, bands at 15 k-points) to 1.9 min (24 k-points, bands at 50 k-points) on 4 vCPUs, summing to 4.9 min.", "Our DFT code, HSE06 single point with band energies (32 atoms, 12 k-points, bands at 3 k-points): 2.4 min on 16 vCPUs (AMD EPYC).", "Our DFT code, r²SCAN DFPT Γ-point phonons, permittivity and Born charges with their ground state (32 atoms, 24 k-points, further k-points of its own for the field's response): 2.2 min on 16 vCPUs (AMD EPYC).", "Our DFT code, r²SCAN DFPT Γ-point phonons with their ground state (32 atoms, 80 k-points): 7.8 min on 16 vCPUs (Intel Xeon).", "pydefect, finite-size charge corrections, 13 runs: 2 to 7 s each on 4 vCPUs, summing to 43 s.", "Its runs, timed or not, include those on the perfect crystal, and the semilocal search for the defect's structures."]}}